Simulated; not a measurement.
{"formula": "Bi4Mn6O19", "space_group": "I23", "property": "lattice thermal conductivity", "of": {"temperature_K": 300}, "method": {"name": "harmonic phonons by finite displacements in r²SCAN+U", "program": "Our DFT code for the forces and phonopy 4.13 for the interpolation, with our own scripts for the force constants and sums", "known_error": "In our tests of r²SCAN, 11 of 136 crystals with a measured structure had an imaginary mode, and in 7 crystals whose lowest mode was at 20i to 73i cm⁻¹, VASP's lay within 9 cm⁻¹ of it."}, "notes": ["The electrons are smeared by 0.15 eV, which weakens any anomaly that comes from the Fermi surface.", "r²SCAN can invent an imaginary mode in a magnetic metal: in our test it gave a stable ferromagnet (hcp Co) a large one, in two programs.", "The k-points can move a metal's low modes far: in our tests a denser mesh raised one by half in one metal, and made a large imaginary one real in another.", "The vibrations are calculated without spin–orbit coupling, which can shift them with such heavy atoms.", "The remaining notes are on the crystal's structure and ground state.", "r²SCAN+U can choose the wrong magnetic order, or give one to a crystal that really has none."], "caution": "Some of these results are doubtful; see the notes after them.", "values": {"conductivity_W_per_m_K": null}, "structure": {"cell": {"a": 8.655}, "sites": [["Bi", "8c", 0.1642, 0.1642, 0.1642], ["Mn", "12e", 0.1597, 0.5, 0], ["O", "2a", 0, 0, 0], ["O", "12d", 0.3513, 0, 0], ["O", "24f", 0.0317, 0.2862, 0.6732]], "relaxed_in": "r²SCAN+U (U = 1.7 eV on Mn)", "starting_structure": "a calculated one from the Alexandria database"}, "ground_state": {"method": "r²SCAN+U", "program": "our DFT code", "energy_above_hull_meV_per_atom": 72, "magnetic_order": "ferromagnetic"}, "notes_on_the_results": {"notes": ["No conductivity was calculated, since the Boltzmann equation needs every phonon to be real.", "The imaginary modes weren't calculated again with more k-points, although too few can make one where the bands are steep.", "There are imaginary modes at 3 of the 3 wavevectors that were calculated. The lowest calculated mode is 61i cm⁻¹ at H. It has 82% of its kinetic energy on Bi and 18% on O. O moves furthest. So the crystal, as calculated, would distort at 0 K, unless zero-point motion prevents it. Heat can make such a structure stable, which harmonic phonons can't show.", "The remaining notes are on the crystal's structure and ground state.", "The ground state's Fermi level lies about 0.2 eV below a gap of about 1.9 eV, with 2 holes between them for every 29 atoms.", "The crystal comes out as a metal with its U, which suits insulators: a U favours moments, and an order of charges or orbitals that would open a gap can be missed."]}, "run_times": {"this_property": ["Our DFT code, r²SCAN+U single point, 69 runs (spin-polarised): from 45 s (29 atoms, 6×6×6 k-mesh) to 19 min (58 atoms, 108 k-points) on 16 vCPUs (Intel Xeon), summing to 11 h.", "phonopy, phonon spectrum and thermal properties from given force constants (29 atoms): 2 s on 4 vCPUs (AMD EPYC).", "phonopy, phonon density of states from given force constants (29 atoms): 2 s on 4 vCPUs (AMD EPYC).", "Together these used 172 vCPU-hours."]}}